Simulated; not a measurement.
{"formula": "BeAl2O4", "space_group": "Pnma", "property": "phonon spectrum", "method": {"name": "harmonic phonons by finite displacements in r²SCAN", "program": "Our DFT code for the forces and phonopy 4.13 for the interpolation, with our own scripts for the force constants and sums", "known_error": "In our tests of r²SCAN on insulators without moments, the highest optical frequency at Γ, without any longitudinal shift, was typically 1.3% from the measured one (91 crystals) and the entropy at 298 K 1.2% (62), with nine in ten within about 6 and 4%, but one soft polar mode was 30% too low."}, "notes": ["The force constants are from frozen waves at 8 distinct wavevectors, on a superlattice that is at least 8 Å across.", "The LO–TO splitting is from Born charges and ε∞ found by perturbation theory in our DFT code with r²SCAN.", "The optical frequencies at Γ are without the shift of the longitudinal modes.", "On a superlattice under 10 Å across the displacements may be off by 5% or more, since it has few of the long waves on which they rest.", "The sums over the modes are given whether or not the crystal survives to each temperature, and leave out anharmonicity and thermal expansion.", "An instability between the calculated wavevectors could be missed, as could a weak one to a uniform strain.", "The Debye temperature is that of a Debye spectrum with the same mean frequency, and can lie far from the usual one, which rests on the sound waves.", "The dispersion's lines are in the reciprocal axes of the conventional cell, and run from Γ up to the wave that doubles the primitive cell. A point with * is interpolated, which is least sure for the lowest branches, and can make a real mode imaginary. At ζ = 0 the longitudinal modes have their shift for that direction. On a superlattice under 10 Å across, a low mode with * can be off by half or more, as one was in our test of HfVGe.", "Wavevectors q are in the reciprocal axes of the conventional cell.", "The remaining notes are on the crystal's structure and ground state.", "The gap in r²SCAN is typically 20 to 30% too narrow, by our tests."], "structure": {"cell": {"a": 9.403, "b": 5.473, "c": 4.422}, "sites": [["Be", "4c", 0.0925, 0.25, 0.4328], ["Al", "4a", 0, 0, 0], ["Al", "4c", 0.2726, 0.25, 0.9948], ["O", "4c", 0.0903, 0.25, 0.7868], ["O", "4c", 0.4333, 0.25, 0.2411], ["O", "8d", 0.1632, 0.0157, 0.2568]], "relaxed_in": "r²SCAN", "starting_structure": "a measured one from the Crystallography Open Database"}, "values": {"has_imaginary_modes": false, "highest_frequency_cm-1": 1099, "optical_frequencies_at_gamma_cm-1": [161, 205, 236, 243, 287, 292, 294, 325, 331, 347, 352, 357, 357, 360, 362, 363, 365, 373, 374, 379, 399, 424, 428, 438, 441, 445, 447, 448, 460, 462, 480, 480, 494, 496, 504, 505, 511, 520, 521, 523, 523, 527, 541, 547, 549, 553, 554, 568, 573, 604, 606, 609, 616, 625, 627, 645, 645, 651, 652, 662, 668, 682, 707, 716, 719, 737, 751, 752, 761, 770, 777, 781, 787, 797, 827, 837, 924, 945, 954, 959, 974], "highest_longitudinal_frequency_at_gamma_cm-1": 1099, "frequencies_at_zone_boundary_cm-1": {"q = (1/2, 0, 0)": [106, 106, 114, 114, 190, 190, 253, 253, 316, 316, 319, 319, 336, 336, 351, 351, 352, 352, 378, 378, 388, 388, 395, 395, 423, 423, 439, 439, 443, 443, 465, 465, 488, 488, 490, 490, 503, 503, 503, 503, 518, 518, 531, 531, 537, 537, 555, 555, 557, 557, 565, 565, 616, 616, 629, 629, 634, 634, 643, 643, 658, 658, 677, 677, 685, 685, 729, 729, 741, 741, 757, 757, 777, 777, 813, 813, 816, 816, 936, 936, 948, 948, 972, 972], "q = (0, 1/2, 0)": [192, 192, 196, 196, 261, 261, 267, 267, 302, 302, 308, 308, 310, 310, 368, 368, 372, 372, 383, 383, 398, 398, 409, 409, 412, 412, 439, 439, 460, 460, 464, 464, 476, 476, 490, 490, 496, 496, 508, 508, 522, 522, 526, 526, 538, 538, 552, 552, 558, 558, 570, 570, 583, 583, 594, 594, 622, 622, 661, 661, 665, 665, 675, 675, 694, 694, 697, 697, 712, 712, 744, 744, 775, 775, 822, 822, 893, 893, 922, 922, 949, 949, 957, 957], "q = (1/2, 1/2, 0)": [211, 211, 211, 211, 220, 220, 220, 220, 334, 334, 334, 334, 350, 350, 350, 350, 369, 369, 369, 369, 391, 391, 391, 391, 428, 428, 428, 428, 461, 461, 461, 461, 485, 485, 485, 485, 504, 504, 504, 504, 522, 522, 522, 522, 551, 551, 551, 551, 567, 567, 567, 567, 584, 584, 584, 584, 634, 634, 634, 634, 670, 670, 670, 670, 691, 691, 691, 691, 739, 739, 739, 739, 793, 793, 793, 793, 911, 911, 911, 911, 953, 953, 953, 953], "q = (0, 0, 1/2)": [215, 215, 223, 223, 246, 246, 274, 274, 287, 287, 292, 292, 295, 295, 350, 350, 352, 352, 391, 391, 402, 402, 406, 406, 424, 424, 429, 429, 441, 441, 462, 462, 469, 469, 482, 482, 488, 488, 490, 490, 496, 496, 515, 515, 525, 525, 534, 534, 553, 553, 591, 591, 606, 606, 617, 617, 622, 622, 637, 637, 645, 645, 671, 671, 687, 687, 730, 730, 733, 733, 761, 761, 763, 763, 786, 786, 793, 793, 837, 837, 1018, 1018, 1077, 1077], "q = (1/2, 0, 1/2)": [216, 216, 236, 236, 261, 261, 266, 266, 284, 284, 284, 284, 295, 295, 355, 355, 360, 360, 366, 366, 397, 397, 417, 417, 428, 428, 442, 442, 443, 443, 445, 445, 468, 468, 471, 471, 490, 490, 493, 493, 496, 496, 512, 512, 541, 541, 541, 541, 547, 547, 588, 588, 604, 604, 605, 605, 613, 613, 659, 659, 660, 660, 675, 675, 679, 679, 732, 732, 736, 736, 743, 743, 769, 769, 776, 776, 793, 793, 846, 846, 1019, 1019, 1073, 1073], "q = (1/2, 1/2, 1/2)": [252, 252, 252, 252, 288, 288, 288, 288, 303, 303, 303, 303, 347, 347, 347, 347, 370, 370, 370, 370, 389, 389, 389, 389, 409, 409, 409, 409, 443, 443, 443, 443, 475, 475, 475, 475, 502, 502, 502, 502, 524, 524, 524, 524, 540, 540, 540, 540, 557, 557, 557, 557, 604, 604, 604, 604, 617, 617, 617, 617, 654, 654, 654, 654, 703, 703, 703, 703, 757, 757, 757, 757, 764, 764, 764, 764, 838, 838, 838, 838, 1031, 1031, 1031, 1031], "q = (0, 1/2, 1/2)": [261, 261, 266, 266, 283, 283, 284, 284, 292, 292, 312, 312, 336, 336, 345, 345, 362, 362, 370, 370, 385, 385, 400, 400, 406, 406, 415, 415, 435, 435, 460, 460, 468, 468, 481, 481, 494, 494, 505, 505, 519, 519, 528, 528, 529, 529, 538, 538, 560, 560, 572, 572, 591, 591, 595, 595, 622, 622, 634, 634, 657, 657, 675, 675, 692, 692, 698, 698, 718, 718, 751, 751, 772, 772, 788, 788, 828, 828, 847, 847, 1029, 1029, 1034, 1034]}, "dispersion_cm-1": {"(ζ, 0, 0)": {"ζ = 0": [0, 0, 0, 161, 205, 236, 243, 287, 292, 294, 325, 331, 347, 352, 357, 357, 360, 362, 363, 365, 373, 374, 385, 399, 424, 438, 441, 445, 447, 448, 449, 460, 462, 480, 480, 494, 504, 505, 511, 520, 521, 523, 523, 527, 540, 547, 549, 553, 554, 568, 568, 582, 606, 609, 616, 625, 627, 645, 645, 651, 652, 662, 665, 682, 688, 707, 716, 719, 737, 752, 761, 765, 777, 781, 783, 797, 827, 837, 924, 945, 945, 954, 959, 981], "ζ = 1/4*": [55, 57, 97, 145, 168, 240, 272, 273, 277, 299, 310, 332, 345, 349, 350, 353, 357, 358, 366, 375, 377, 388, 388, 404, 425, 426, 435, 435, 447, 459, 461, 462, 470, 481, 484, 493, 496, 506, 511, 515, 516, 525, 527, 527, 538, 544, 551, 551, 560, 564, 565, 573, 611, 614, 618, 624, 634, 639, 646, 653, 656, 657, 669, 681, 681, 699, 719, 730, 742, 744, 758, 762, 776, 777, 795, 804, 824, 830, 928, 943, 946, 951, 964, 978], "ζ = 1/2": [106, 106, 114, 114, 190, 190, 253, 253, 316, 316, 319, 319, 336, 336, 351, 351, 352, 352, 378, 378, 388, 388, 395, 395, 423, 423, 439, 439, 443, 443, 465, 465, 488, 488, 490, 490, 503, 503, 503, 503, 518, 518, 531, 531, 537, 537, 555, 555, 557, 557, 565, 565, 616, 616, 629, 629, 634, 634, 643, 643, 658, 658, 677, 677, 685, 685, 729, 729, 741, 741, 757, 757, 777, 777, 813, 813, 816, 816, 936, 936, 948, 948, 972, 972]}, "(0, ζ, 0)": {"ζ = 0": [0, 0, 0, 161, 205, 236, 243, 287, 293, 294, 325, 331, 347, 352, 357, 360, 360, 363, 365, 373, 374, 379, 379, 399, 424, 428, 438, 441, 447, 448, 452, 460, 462, 480, 480, 494, 496, 505, 511, 520, 521, 523, 523, 523, 527, 541, 547, 553, 554, 568, 573, 602, 604, 606, 616, 618, 625, 627, 645, 651, 652, 662, 664, 668, 682, 707, 719, 737, 751, 752, 761, 770, 777, 781, 787, 797, 827, 837, 924, 945, 954, 959, 965, 974], "ζ = 1/4*": [95, 97, 168, 221, 221, 249, 259, 272, 283, 283, 324, 327, 338, 340, 355, 356, 357, 372, 373, 374, 380, 389, 400, 417, 420, 429, 431, 435, 449, 449, 458, 466, 477, 488, 492, 500, 501, 504, 504, 504, 512, 512, 515, 528, 528, 542, 547, 551, 565, 570, 571, 582, 594, 598, 602, 609, 626, 628, 649, 656, 658, 663, 666, 680, 684, 685, 716, 718, 731, 735, 747, 747, 774, 779, 801, 827, 853, 875, 916, 943, 952, 954, 959, 967], "ζ = 1/2": [192, 192, 196, 196, 261, 261, 267, 267, 302, 302, 308, 308, 310, 310, 368, 368, 372, 372, 383, 383, 398, 398, 409, 409, 412, 412, 439, 439, 460, 460, 464, 464, 476, 476, 490, 490, 496, 496, 508, 508, 522, 522, 526, 526, 538, 538, 552, 552, 558, 558, 570, 570, 583, 583, 594, 594, 622, 622, 661, 661, 665, 665, 675, 675, 694, 694, 697, 697, 712, 712, 744, 744, 775, 775, 822, 822, 893, 893, 922, 922, 949, 949, 957, 957]}, "(0, 0, ζ)": {"ζ = 0": [0, 0, 0, 161, 205, 236, 243, 287, 292, 294, 326, 331, 347, 352, 357, 357, 362, 363, 365, 366, 373, 379, 382, 399, 424, 428, 438, 441, 445, 448, 453, 460, 462, 480, 480, 494, 496, 504, 505, 511, 520, 521, 523, 527, 541, 543, 547, 549, 553, 568, 573, 604, 605, 609, 616, 625, 625, 627, 645, 651, 652, 662, 668, 682, 707, 716, 718, 719, 739, 751, 752, 761, 770, 781, 787, 797, 814, 827, 837, 928, 945, 954, 974, 1099], "ζ = 1/4*": [117, 120, 193, 219, 238, 242, 252, 274, 275, 301, 303, 316, 323, 326, 332, 345, 359, 368, 376, 383, 387, 390, 391, 407, 413, 416, 428, 431, 438, 444, 462, 463, 467, 477, 486, 489, 492, 497, 498, 503, 504, 511, 516, 521, 535, 541, 549, 551, 555, 565, 579, 604, 608, 613, 614, 615, 618, 639, 646, 650, 655, 662, 665, 667, 672, 695, 714, 726, 730, 759, 761, 763, 763, 769, 776, 779, 813, 817, 821, 879, 986, 993, 1032, 1094], "ζ = 1/2": [215, 215, 223, 223, 246, 246, 274, 274, 287, 287, 292, 292, 295, 295, 350, 350, 352, 352, 391, 391, 402, 402, 406, 406, 424, 424, 429, 429, 441, 441, 462, 462, 469, 469, 482, 482, 488, 488, 490, 490, 496, 496, 515, 515, 525, 525, 534, 534, 553, 553, 591, 591, 606, 606, 617, 617, 622, 622, 637, 637, 645, 645, 671, 671, 687, 687, 730, 730, 733, 733, 761, 761, 763, 763, 786, 786, 793, 793, 837, 837, 1018, 1018, 1077, 1077]}}, "density_of_states": {"bin_width_cm-1": 100, "percent_of_modes": [0, 2, 9, 15, 19, 18, 15, 11, 5, 3, 3]}, "mean_frequency_cm-1": 540, "mean_frequency_by_element_cm-1": {"Be": 709, "Al": 433, "O": 551}, "debye_temperature_of_the_mean_frequency_K": 1035, "widest_gap_cm-1": 0, "zero_point_energy_meV_per_atom": 100.4, "vibrational_free_energy_meV_per_atom": {"50 K": 100, "100 K": 100, "200 K": 98, "298 K": 91, "600 K": 40, "1000 K": -78}, "vibrational_entropy_J_per_K_mol_atoms": {"50 K": 0.1, "100 K": 0.8, "200 K": 4.5, "298 K": 9.3, "600 K": 22.3, "1000 K": 33.9}, "isochoric_heat_capacity_J_per_K_mol_atoms": {"50 K": 0.3, "100 K": 2.3, "200 K": 9.4, "298 K": 14.8, "600 K": 21.5, "1000 K": 23.6}, "isochoric_specific_heat_at_298_K_J_per_g_K": 0.815, "mean_on_site_force_constant_N_per_m": {"Be": 294, "Al": 344, "O": 314}, "rms_displacement_along_one_axis_at_298_K_Å": {"Be": 0.064, "Al": 0.053, "O": 0.057}, "rms_displacement_along_one_axis_at_0_K_Å": {"Be": 0.056, "Al": 0.041, "O": 0.047}, "rms_displacement_by_axis_at_298_K_Å": {"Be": {"a": 0.069, "b": 0.067, "c": 0.056}, "Al": {"a": 0.053, "b": 0.053, "c": 0.054}, "O": {"a": 0.057, "b": 0.057, "c": 0.056}}}, "measured": ["The measured heat capacity is 15.05 J/(K·mol of atoms), at 298 K, by calorimetry (assessed by Ishihara and West, Journal of Research of the National Bureau of Standards Section A: Physics and Chemistry, 1976).", "The measured standard entropy is 9.47 J/(K·mol of atoms), at 298 K, from the measured heat capacity (assessed by Ishihara and West, Journal of Research of the National Bureau of Standards Section A: Physics and Chemistry, 1976).", "A measured heat capacity is at constant pressure, and so tends to lie above one at constant volume. It also includes any share of the spins and of the conduction electrons.", "A measured entropy includes any share of the spins and of the conduction electrons, and what expansion adds, which a value at a fixed volume leaves out.", "Measured: Debye temperature 1072.1 K (olivine, 298 K, from elastic constants, ultrasonic pulse).", "Measured: heat capacity 15.054 J/(K·mol of atoms) (chrysoberyl, 298 K).", "Measured: heat capacity 104.6 J/(mol K), or 14.94 J/(K·mol of atoms) (chrysoberyl, 298 K).", "Measured: heat capacity 25.4 cal/(mol K), or 15.2 J/(K·mol of atoms) (273 to 373 K).", "Measured: standard entropy 66.27 J/(mol K) (chrysoberyl, 298.15 K).", "Measured: standard entropy 66.28 J/(mol K) (298.15 K).", "Measured: standard entropy 66.3 J/(mol K) (at 298 K, from the measured heat capacity)."], "ground_state": {"method": "r²SCAN", "program": "our DFT code", "energy_above_hull_meV_per_atom": 0, "magnetic_order": "none"}, "notes_on_the_results": {"notes": ["The zone's boundary is listed only where a wave doubles the cell. The softest mode there has 49% of its kinetic energy on O and 44% on Al, and moves the atoms mostly along b.", "The spectrum has no gap wider than 6 cm⁻¹.", "The remaining notes are on the crystal's structure and ground state.", "An estimate puts this formula's other structure higher. It rests on a stored DFT result in ABINIT's r²SCAN, shifted by a fit to the scale of our DFT code's r²SCAN. Only the shift depends on a structure that a learned potential relaxed."]}, "run_times": {"this_property": ["Our DFT code, r²SCAN single point (28 atoms, 64 k-points): 16 s on 4 vCPUs (AMD EPYC).", "Our DFT code, r²SCAN single point, 112 runs: from 8 s to 34 s (both of those: 28 atoms, 64 k-points) on 16 vCPUs, summing to 31 min.", "Our DFT code, r²SCAN DFPT permittivity and Born charges with their ground state (28 atoms, 48 k-points, further k-points of its own for the field's response): 16 s on 16 vCPUs (AMD EPYC).", "phonopy, phonon spectrum and thermal properties from given force constants (28 atoms): 8 s on 4 vCPUs (AMD EPYC).", "phonopy, phonon density of states from given force constants (28 atoms): 4 s on 4 vCPUs (AMD EPYC).", "phonopy, phonon dispersion from given force constants (28 atoms): 3 s on 4 vCPUs (AMD EPYC).", "Together these used 8.3 vCPU-hours."]}}